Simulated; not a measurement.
{"formula": "Sr3MgRu2O9", "space_group": "P-3m1", "property": "magnetic ordering temperature, exchange couplings and magnons", "method": {"name": "r²SCAN linear response, with a classical Monte Carlo", "program": "The DFT code and UppASD 6.0.2", "known_error": "On insulators it came within a fifth of the measured ordering temperature for 10 of 16 in our first test, but within a quarter for only 3 of 11 in a second, where it gave 0.5 to 5 times the measured one."}, "notes": ["The spins are turned slightly, with all the electrons free to relax, and the energy is mapped on E = −Σ J e·e over pairs of unit vectors, so a positive J favours parallel spins.", "The magnons are from linear spin-wave theory without anisotropy.", "The response is on a k-mesh of 135 points, with 162 empty bands and a smearing of 0.05 eV.", "Moments on 4d and 5d elements, here Ru, often shrink when they're turned far, which this model leaves out. Of the insulators on which we first tested this response against measurement, only one had such spins.", "The Curie–Weiss temperature is much rougher than an ordering temperature, and can have the wrong sign where couplings compete.", "A coupling's neighbours are the number of such pairs that an atom of its first site has, on average.", "With the same couplings, quantum spins S would have mean-field and Curie–Weiss temperatures (S + 1)/S times as large as these classical ones.", "An element's sites are numbered as they come in the structure.", "The remaining notes are on the crystal's structure and ground state.", "r²SCAN can choose the wrong magnetic order, or give one to a crystal that really has none."], "caution": "The crystal's structure or ground state is in some doubt; see the notes after the results.", "values": {"neel_temperature_K": 242, "mean_field_temperature_K": 433, "curie_weiss_temperature_K": -706, "model_keeps_the_order": true, "magnon_bandwidth_meV": 93, "fastest_magnon_speed_km_per_s": 48, "slowest_magnon_speed_km_per_s": 23, "mean_spins_with_what_they_induce_μB": {"Ru": 2.66}, "chief_couplings": [{"pair": "Ru–Ru", "distance_Å": 3.97, "neighbours": 3, "spins": "opposed", "J_meV": -38.1}, {"pair": "Ru–Ru", "distance_Å": 5.51, "neighbours": 3, "spins": "opposed", "J_meV": -10.1}, {"pair": "Ru–Ru", "distance_Å": 5.56, "neighbours": 6, "spins": "parallel", "J_meV": -6.1}]}, "structure": {"cell": {"a": 5.562, "c": 6.815}, "sites": [["Sr", "1a", 0, 0, 0], ["Sr", "2d", "1/3", "2/3", 0.3371], ["Mg", "1b", 0, 0, 0.5], ["Ru", "2d", "1/3", "2/3", 0.8288], ["O", "3e", 0.5, 0, 0], ["O", "6i", 0.1713, 0.8287, 0.6727]], "relaxed_in": "r²SCAN", "starting_structure": "a calculated one from the Alexandria database"}, "ground_state": {"method": "r²SCAN", "program": "dft", "energy_above_hull_meV_per_atom": 0, "magnetic_order": "antiferromagnetic"}, "notes_on_the_results": {"notes": ["In this calculation it is an insulator. The moment on O2 (0.15 μB) counts as induced, and not as a spin.", "All of one atom's couplings add up to: Ru +112 meV. In such a sum each counts as positive where it favours this order. The model fades them out between 7 and 14 Å, and each sum is of the faded ones, though the chief couplings are given whole. In the model, parallel spins lie 147 meV per spin above this order, with the structure held.", "In the model this order is stable against every small turn, so no spiral, canting or other order lies lower.", "The remaining notes are on the crystal's structure and ground state.", "Without a U, the gap in r²SCAN of a compound with moments on an open d shell can be several times too narrow.", "The ground state leaves out spin–orbit coupling, which is strong on Ru, and can change or remove the moments, and with them the order and any gap."]}, "run_times": {"this_property": ["r²SCAN single point (15 atoms, 100 k-points, spin-polarised, light settings): 18 s on 4 vCPUs (Intel Xeon).", "r²SCAN single point with exchange couplings (15 atoms, 135 k-points, spin-polarised): 2.5 min on 16 vCPUs (Intel Xeon).", "UppASD, classical Heisenberg Monte Carlo temperature scan with the model's ground state and spin waves (2 spins and 118 couplings per cell, supercells of some thousands of spins): 27 s on 16 vCPUs (AMD EPYC).", "Together these used 49 vCPU-minutes."]}}